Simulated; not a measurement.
{"formula": "Y2CoZnC", "space_group": "P4/mmm", "property": "orbital make-up of the electronic states", "method": {"name": "r²SCAN, with Löwdin's projections of the states", "program": "our DFT code", "known_error": "In our tests on 61 crystals, our DFT code and VASP agreed within 0.05 eV on a centre and 1 point on a share nine times in ten, but another choice of orbitals often changes a share by 10 to 60% of itself, and typically moves a centre by 0.1 eV, or by 0.3 for an early metal's d and 0.7 for a metal's p."}, "notes": ["Our DFT code projects the states on free atoms' orbitals, made orthogonal by Löwdin's method, and our own script averages over energy, so counts and shares are approximate.", "A shell's centre is the mean energy of the middle 80% of its filled states, over all its element's atoms, and its marks are the means around their 10% and 90% points. Its count includes its share of the bonds, so a formally empty shell has one too.", "In our tests against measurement (in arXiv:1505.05245 and arXiv:2007.11150), r²SCAN put the d states of Zn and Cd 1.6 to 3.2 eV too high.", "Energies are from the Fermi level, and states are counted down to −12 eV, or −17 for Y 4d, Zn 3d and C 2p. A shell may have gaps between its marks, so its centre is a mean and needn't be a level. Weight in a distant band can pull a mark far out, and the centre too.", "Densities of states are of both spins, and are converged to about 5%, except beside narrow peaks and in dips. Those at the Fermi level are averaged over about 0.1 eV, so beside a steep edge they take in its tail.", "The rest of the states lies in shells that aren't named, such as most elements' outer s, or in no orbital, as between the atoms. Most metals' empty p shells aren't projected on, so their neighbours' counts and shares take in part of that weight.", "The d shell of Y is wide enough to take in part of the neighbours' states, so its weight in the filled states and at the Fermi level can be too high.", "The remaining notes are on the crystal's structure and ground state.", "r²SCAN puts the magnetic metals Cr, Fe and Co too low in energy beside many of their compounds, so one that has been made can seem unstable, most of all where that element is among its competing phases.", "r²SCAN can give a metal moments that are too large, or that the real one lacks, and can choose the wrong order."], "structure": {"cell": {"a": 4.986, "c": 3.63}, "sites": [["Y", "2e", 0, 0.5, 0.5], ["Co", "1a", 0, 0, 0], ["Zn", "1c", 0.5, 0.5, 0], ["C", "1b", 0, 0, 0.5]], "relaxed_in": "r²SCAN", "starting_structure": "a calculated one from the Open Quantum Materials Database"}, "values": {"filled_shells": {"Y 4d": {"electrons_per_atom": 2.3, "centre_eV": -2.31, "lower_mark_eV": -6.4, "upper_mark_eV": -0.4}, "Co 3d": {"electrons_per_atom": 7.7, "centre_eV": -2.54, "lower_mark_eV": -4.7, "upper_mark_eV": -1.1}, "Zn 3d": {"electrons_per_atom": 9.9, "centre_eV": -7.4, "lower_mark_eV": -7.5, "upper_mark_eV": -7.3}, "C 2p": {"electrons_per_atom": 3.4, "centre_eV": -3.56, "lower_mark_eV": -5.5, "upper_mark_eV": -1.6}}, "states_at_the_fermi_level_per_eV_per_atom": 0.51, "mean_states_per_eV_per_atom_in_ranges_from_the_fermi_level": {"−1.5 to 0 eV": 0.55, "−0.3 to 0 eV": 0.5, "0 to 0.3 eV": 0.48, "0 to 1.5 eV": 0.66}, "shares_at_the_fermi_level_percent": {"Y 4d": 48, "Co 3d": 24, "C 2p": 7, "the rest": 22}, "states_at_the_fermi_level_per_eV_per_atom_of_its_element": {"Y 4d": 0.6, "Co 3d": 0.6, "Zn 3d": 0.01, "C 2p": 0.17}}, "ground_state": {"method": "r²SCAN", "program": "our DFT code", "energy_above_hull_meV_per_atom": 3, "magnetic_order": "antiferromagnetic"}, "notes_on_the_results": {"notes": ["Within 1.5 eV of the Fermi level the density of states, per eV and atom and averaged over about 0.1 eV, is highest (1.37) at the lower end of that range. Within 1.5 eV of the Fermi level it is lowest (0.37) at −0.40 eV."]}, "run_times": {"this_property": ["Our DFT code, r²SCAN single point with density of states (10 atoms, 245 k-points, 1,521-point k-mesh for the density of states, spin-polarised): 19 s on 16 vCPUs (AMD EPYC)."]}}